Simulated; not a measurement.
{"formula": "AcAu2In2", "space_group": "I4/mmm", "property": "relaxed structure and formation energy", "method": {"name": "r²SCAN", "program": "our DFT code", "known_error": "On alloys and other crystals with few anions or none in our tests, it missed measured formation enthalpies by 0.05 eV per atom and volumes by 1.5% on average."}, "notes": ["A learned potential took the relaxation's first steps, and DFT finished it. No distortion of lower symmetry was looked for, except any that an order of spins or orbitals brings, so the crystal may be unstable against one.", "The values with spin–orbit coupling rest on a further run, with no atom moved. All the others leave it out. In our tests on six compounds, our DFT code and VASP differed by 0.01 eV per atom on average in the coupling's effect on the formation energy.", "The hull is built from a list of measured and predicted phases of these elements, in the same method. Most of those were relaxed by a learned potential and then loosely by DFT, which in a few left the potential's cell as it was.", "In our tests the cohesive energies of 22 transition metals missed by 0.4 eV per atom on average, and a compound carries its elements' errors in proportion.", "The states at the Fermi level are averaged over about 0.1 eV.", "The formation energy is relative to fcc Ac, fcc Au and tetragonal In.", "Our list of phases has no other structure of this formula, so none was compared.", "Actinium has no stable isotope, so this crystal is radioactive."], "structure": {"cell": {"a": 4.465, "c": 12.537}, "sites": [["Ac", "2a", 0, 0, 0], ["Au", "4e", 0, 0, 0.3901], ["In", "4d", 0, 0.5, 0.25]], "relaxed_in": "r²SCAN", "before_relaxation": {"source": "a calculated one from the Alexandria database", "space_group": "I4/mmm", "cell": {"a": 4.479, "c": 12.723}, "sites": [["Ac", "2a", 0, 0, 0], ["Au", "4e", 0, 0, 0.3915], ["In", "4d", 0, 0.5, 0.25]]}}, "values": {"formation_energy_eV_per_atom": -0.728, "energy_above_hull_meV_per_atom": 0, "cohesive_energy_eV_per_atom": 3.76, "band_gap_eV": 0.0, "states_at_fermi_level_per_eV_per_atom": 0.45, "unenhanced_sommerfeld_coefficient_mJ_per_K2_per_mol_of_atoms": 1.06, "density_g_per_cm3": 11.3, "volume_Å3_per_atom": 25.0, "magnetic_order": "none", "formation_energy_with_spin_orbit_eV_per_atom": -0.744, "band_gap_with_spin_orbit_eV": 0.0, "states_at_fermi_level_with_spin_orbit_per_eV_per_atom": 0.46, "dimensions_of_bonding": 3, "is_polar": false, "nearest_neighbours_Å": {"Au–Au": 2.76, "Au–In": 2.84, "Ac–Au": 3.45}, "neighbours": {"Ac": "8 Au at 3.45 Å and 8 In at 3.85 Å", "Au": "1 Au at 2.76 Å, 4 In at 2.84 Å and 4 Ac at 3.45 Å", "In": "4 Au at 2.84 Å, 4 In at 3.16 Å and 4 Ac at 3.85 Å [distorted cuboctahedron]"}, "lowest_mixture_of_other_formulas": [{"formula": "Ac4Au9In13", "space_group": "P-6m2", "share_of_atoms": 0.473, "formation_energy_eV_per_atom": -0.62, "structure_is_by_analogy": true}, {"formula": "AcAu2In", "space_group": "Pnma", "share_of_atoms": 0.436, "formation_energy_eV_per_atom": -0.79, "structure_is_from": "OQMD"}, {"formula": "AcAuIn3", "space_group": "I4mm", "share_of_atoms": 0.091, "formation_energy_eV_per_atom": -0.635, "structure_is_from": "Alexandria"}], "energy_above_that_mixture_meV_per_atom": -33}, "notes_on_the_results": {"notes": ["The relaxed crystal is itself among the listed phases, one from Alexandria.", "No lower state came from starting with parallel spins."]}, "run_times": {"relaxation_and_ground_state": ["The learned potential PET-MAD, first guess at the structure, which DFT may not use (5 atoms): 10 s on 4 vCPUs (Intel Xeon).", "Our DFT code, r²SCAN single point, 5 runs (5 atoms): from 11 s (243 k-points, light settings) to 37 s (243 k-points, spin-polarised, light settings) on 4 vCPUs (Intel Xeon), summing to 1.9 min.", "Our DFT code, r²SCAN relaxation (5 atoms, 288 k-points, 6 steps): 51 s on 4 vCPUs (Intel Xeon).", "Our DFT code, r²SCAN relaxation (5 atoms, 800 k-points, 4 steps): 24 s on 16 vCPUs (Intel Xeon).", "Our DFT code, r²SCAN single point with band energies (5 atoms, 400 k-points, bands at 172 k-points): 29 s on 4 vCPUs (Intel Xeon).", "Our DFT code, r²SCAN single point with density of states (5 atoms, 147 k-points, 1,176-point k-mesh for the density of states): 16 s on 4 vCPUs (Intel Xeon).", "Our DFT code, r²SCAN+SOC single point with density of states (5 atoms, 147 k-points, 1,176-point k-mesh for the density of states): 41 s on 16 vCPUs (Intel Xeon).", "Together these used 32 vCPU-minutes."]}}